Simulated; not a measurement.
{"formula": "Cs3Nb2AsSe11", "space_group": "Cc", "property": "band gap", "method": {"name": "HSE06, without phonons or spin–orbit coupling, but for the values that name the coupling", "program": "dft", "known_error": "In our tests on 150 semiconductors to which it gave 1 to 4 eV, HSE06 missed the measured gap by 0.3 eV on average, and was up to about 1 eV too narrow in ionic ones."}, "notes": ["HSE06's band edges were sought on its k-mesh, at points where the ground state's bands lie at or near their edges, and where its own levels pointed to a narrower gap. So a place that symmetry doesn't fix is usually taken from those bands, and is only rough.", "Coordinates of k are in the reciprocal axes of the conventional cell."], "values": {"band_gap_eV": 1.94, "gap_type": "indirect", "valence_top_at": "Γ", "conduction_bottom_at": "near k = (0.89, 0, −0.56)", "least_direct_gap_eV": 2.05, "least_direct_gap_at": "near k = (0.74, 0.11, −0.54)", "band_gap_with_spin_orbit_eV": 1.92}, "structure": {"cell": {"a": 15.275, "b": 13.748, "c": 10.223, "beta": 98.51}, "sites": [["Cs", "4a", 0, 0.0682, 0], ["Cs", "4a", 0.1064, 0.4217, 0.7595], ["Cs", "4a", 0.2501, 0.0761, 0.6695], ["Nb", "4a", 0.1967, 0.2325, 0.2742], ["Nb", "4a", 0.3784, 0.2998, 0.0877], ["As", "4a", 0.4628, 0.1658, 0.8279], ["Se", "4a", 0.0268, 0.1659, 0.6712], ["Se", "4a", 0.0874, 0.31, 0.0856], ["Se", "4a", 0.1132, 0.3379, 0.4324], ["Se", "4a", 0.1305, 0.0868, 0.3299], ["Se", "4a", 0.2024, 0.2122, 0.0195], ["Se", "4a", 0.2929, 0.4608, 0.029], ["Se", "4a", 0.3005, 0.4055, 0.2478], ["Se", "4a", 0.3229, 0.2586, 0.4736], ["Se", "4a", 0.3638, 0.1716, 0.2918], ["Se", "4a", 0.3907, 0.1115, 0.013], ["Se", "4a", 0.3954, 0.3221, 0.8352]], "relaxed_in": "r²SCAN+rVV10", "starting_structure": "a measured one from the Crystallography Open Database"}, "ground_state": {"method": "r²SCAN+rVV10", "program": "dft", "energy_above_hull_meV_per_atom": 0, "band_gap_eV": 1.41, "magnetic_order": "none"}, "notes_on_the_results": {"notes": ["The gap with spin–orbit coupling is HSE06's, less the 0.02 eV that the coupling takes from the gap in r²SCAN on this structure."]}, "run_times": {"this_property": ["HSE06 single point with band energies (34 atoms, 9 k-points, bands at 7 k-points): 1.9 min on 32 vCPUs (AMD EPYC).", "r²SCAN single point (34 atoms, 12 k-points): 27 s on 4 vCPUs (AMD EPYC).", "r²SCAN single point (34 atoms, 48 k-points): 45 s on 16 vCPUs (Intel Xeon).", "r²SCAN single point with band energies, 3 runs (34 atoms, 12 k-points): from 28 s (bands at 15 k-points) to 63 s (bands at 49 k-points) on 16 vCPUs, summing to 2.5 min.", "r²SCAN+SOC single point with band energies (34 atoms, 12 k-points, with a search for the band edges over many further k-points): 10 min on 16 vCPUs (AMD EPYC).", "Together these used 4.6 vCPU-hours.", "Of these, the runs added for a study of the band edges with spin–orbit coupling (methods run: r²SCAN, r²SCAN+SOC) used 3.5 vCPU-hours.", "A calculation may also rest on runs that weren't added for it."]}}